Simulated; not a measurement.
{"formula": "La8As3P3N", "space_group": "R-3m", "property": "Bader charges", "method": {"name": "r²SCAN+rVV10, with Bader's analysis of the density", "program": "our DFT code", "known_error": "In our tests on over 100 crystals, our DFT code's and VASP's mean charges of an element differed by 0.01 e in the median, and by about 0.3 e at most, in perchlorates, where our DFT code's match a calculation with all the electrons."}, "notes": ["A Bader charge is not an oxidation state: in a salt it's usually smaller, and in an alloy it also counts how the atoms share the space.", "Our own script averages the atoms' charges, and gives any maximum of the density on a bond between two like atoms of a non-metal or metalloid to those atoms.", "Electrons between the atoms, as in an electride, count as an atom's unless the density has a maximum there.", "The remaining notes are on the crystal's structure and ground state.", "r²SCAN+rVV10 can give a metal moments that are too large, or that the real one lacks, and can choose the wrong order."], "caution": "The crystal's structure or ground state is in some doubt; see the notes after the results.", "values": {"mean_charges_e": {"La": 1.59, "As": -1.75, "P": -1.82, "N": -1.85}, "mean_basin_volumes_Å3": {"La": 25.0, "As": 35.7, "P": 33.5, "N": 19.7}, "electrons_outside_the_atoms_per_formula_unit": 0.19}, "structure": {"cell": {"a": 8.471, "c": 20.937}, "sites": [["La", "6c", 0, 0, 0.2519], ["La", "18h", 0.1537, 0.8463, 0.0748], ["As", "9d", 0.5, 0, 0.5], ["P", "9e", 0.5, 0, 0], ["N", "3a", 0, 0, 0]], "relaxed_in": "r²SCAN+rVV10", "starting_structure": "a calculated one from the Alexandria database"}, "ground_state": {"method": "r²SCAN+rVV10", "program": "our DFT code", "energy_above_hull_meV_per_atom": 70, "magnetic_order": "ferromagnetic", "kind_of_order_is_decided_in_this_method": false}, "notes_on_the_results": {"notes": ["The density has maxima away from the nuclei, whose 0.19 electrons per formula unit belong to no atom.", "The remaining notes are on the crystal's structure and ground state.", "The magnetic order is undecided, since a rougher run with opposed spins, which are slight within the atomic spheres, ended near or below parallel spins and wasn't followed up."]}, "run_times": {"this_property": ["Our DFT code, r²SCAN+rVV10 single point with Bader charges (15 atoms, 6×6×6 k-mesh, spin-polarised): 52 s on 16 vCPUs (AMD EPYC)."]}}